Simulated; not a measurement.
{"formula": "Sr2CaBN3", "space_group": "P4/mmm", "property": "point defect", "of": {"defect": "interstitial H"}, "method": {"name": "r²SCAN supercell at one k-point, searched from several starting structures in PBEsol, corrected for its size, and set against HSE06's band edges", "program": "VASP 6.6.1, with our DFT code for the band edges and the permittivity, and pydefect 0.10.1 for the correction", "known_error": "Hydrogen's levels were 0.07 eV from measured ones on average in eight semiconductors; formation energies were 0.5 eV off for Schottky and Frenkel pairs, nearly all in halides, and a like calculation of neutral oxygen vacancies was 0.8 eV off."}, "notes": ["Charges from +1 to −1 were calculated, in a supercell of 56 atoms whose images lie 10.5 Å apart. There, at one mean-value k-point, away from Γ, VASP relaxed twelve defect structures with PBEsol, and then, with r²SCAN, the best at each charge that the defect held. A relaxation stops, often at its first step in the second functional, once it is predicted to gain under 4 meV more in the first or 8 meV in the second, and that gain is counted. One that runs out of steps may have up to 50 meV left. The size correction (after Kumagai and Oba) uses a static permittivity of 24 to 124 by axis.", "The remaining notes are on the crystal's structure and ground state.", "The gap in r²SCAN is typically 20 to 30% too narrow, by our tests."], "caution": "Some of these results are doubtful; see the notes after them.", "structure": {"cell": {"a": 3.716, "c": 8.379}, "sites": [["Sr", "2g", 0, 0, 0.2849], ["Ca", "1c", 0.5, 0.5, 0], ["B", "1d", 0.5, 0.5, 0.5], ["N", "1a", 0, 0, 0], ["N", "2h", 0.5, 0.5, 0.3392]], "relaxed_in": "r²SCAN", "starting_structure": "a calculated one, made by putting other elements into a structure from the Materials Project or the Crystallography Open Database and relaxing it with the learned potential PET-OMat"}, "values": {"host_band_gap_eV": 1.7, "stable_charges": [1, -1], "further_charges_may_be_stable": true, "transition_levels": [{"charges": "+1/-1", "above_valence_band_eV": 1.65, "below_conduction_band_eV": 0.05}], "formation_energy_with_fermi_level_at_valence_band_top_eV": {"+1": -0.87, "-1": 2.42}, "formation_energy_with_fermi_level_in_mid_gap_eV": -0.03, "growth_for_these_energies": {"favours_the_defect": "most", "chemical_potentials_from_elements_at_0_K_eV": {"H": -0.79}, "in_equilibrium_with": ["the phases into which the crystal would decompose, in its place", "solid Sr₃BN₃ (structure by analogy)", "solid SrNH from the Materials Project", "solid Sr₂BN₂H (structure by analogy)"]}}, "ground_state": {"method": "r²SCAN", "program": "our DFT code", "energy_above_hull_meV_per_atom": 18, "magnetic_order": "none"}, "notes_on_the_results": {"notes": ["Aligned by the mean electrostatic potential, HSE06's valence-band top lies 0.41 eV below r²SCAN's, and its conduction-band bottom 0.04 eV above r²SCAN's, whose gap is 1.25 eV with the supercell's settings. Unless it is said below, a deep level stays put while those edges move, so its depth changes by that edge's shift.", "The level (+1/−1) takes more than one electron at once, but there the charge 0 lies 0.05 eV higher by a hydrogen-like estimate, so near that a negative U isn't shown.", "At a charge of +1, it has 1 N at 1.04 Å. At a charge of −1, it has 1 B at 1.34 Å.", "These energies put the crystal 18 meV per atom above its competing phases of other formulas, which is within the functional's error, so it is taken as level with them, which narrows the chemical potentials' range or fixes them. From H₂ gas at 1000 K and 1 bar, whatever else that would form, H⁺ costs −0.96 eV with the Fermi level at the valence-band top.", "H₂ and N₂ are taken as no richer than at 1000 K and 1 bar, and all else is at 0 K. With the Fermi level less than 0.87 eV above the valence-band top its energy is below zero, so it would form until it had pushed the Fermi level back.", "The level (+1/−1) lies so near the conduction-band bottom that the charge −1 may not be stable. Only its likeliest places were calculated, so a lower one may have been missed. Only the nearest neighbours are listed, so longer bonds may be left out."]}, "run_times": {"this_property": ["Our DFT code, r²SCAN single point (7 atoms, 72 k-points): 5 s on 4 vCPUs (AMD EPYC).", "Our DFT code, HSE06 single point with band energies (7 atoms, 128 k-points, bands at 1 k-point): 24 s on 16 vCPUs (AMD EPYC).", "Our DFT code, r²SCAN single point with band energies (7 atoms, 216 k-points, bands at 4 k-points): 5 s on 4 vCPUs (AMD EPYC).", "Our DFT code, r²SCAN DFPT Γ-point phonons, permittivity and Born charges with their ground state (7 atoms, 196 k-points, further k-points of its own for the field's response): 16 s on 16 vCPUs (AMD EPYC).", "Our DFT code, r²SCAN DFPT Γ-point phonons with their ground state (7 atoms, 768 k-points): 27 s on 16 vCPUs (AMD EPYC).", "pydefect, finite-size charge corrections, 12 runs: 2 to 3 s each on 4 vCPUs (AMD EPYC), summing to 31 s.", "Its runs, timed or not, include those on the perfect crystal, and any on an element, but not those behind its hull of competing phases."]}}